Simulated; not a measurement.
{"formula": "CsYCuBr5", "space_group": "C2/c", "property": "band gap", "method": {"name": "HSE06, without phonons or spin–orbit coupling, but for the values that name the coupling", "program": "dft", "known_error": "In our tests on 80 compounds of Cu or Ag, HSE06 missed the measured gap by 0.35 eV on average, and was usually too narrow."}, "notes": ["The remaining notes are on the crystal's structure and ground state.", "r²SCAN binds monovalent Cu in halides too weakly against divalent Cu and the metal, by 0.3 to 0.5 eV for each Cu atom in our tests against measurement. So it makes the real CuCl, CuBr and CuI unstable, and halides with less Cu too stable."], "values": {"band_gap_eV": 3.57, "gap_type": "direct", "valence_top_at": "Γ", "conduction_bottom_at": "Γ", "least_direct_gap_eV": 3.57, "band_gap_with_spin_orbit_eV": 3.55}, "structure": {"cell": {"a": 9.263, "b": 12.256, "c": 10.345, "beta": 111.1}, "sites": [["Cs", "4e", 0, 0.3604, 0.25], ["Y", "4a", 0, 0, 0], ["Cu", "4e", 0, 0.6898, 0.25], ["Br", "4e", 0, 0.0777, 0.25], ["Br", "8f", 0.1091, 0.2063, 0.6062], ["Br", "8f", 0.2, 0.415, 0.9376]], "relaxed_in": "r²SCAN+rVV10", "starting_structure": "a calculated one from the Alexandria database"}, "ground_state": {"method": "r²SCAN+rVV10", "program": "dft", "energy_above_hull_meV_per_atom": 70, "band_gap_eV": 2.23, "magnetic_order": "none"}, "notes_on_the_results": {"notes": ["The gap with spin–orbit coupling is HSE06's, less the 0.02 eV that the coupling takes from the gap in r²SCAN on this structure."]}, "run_times": {"this_property": ["HSE06 single point with band energies (16 atoms, 18 k-points, bands at 4 k-points): 17 s on 16 vCPUs (AMD EPYC).", "r²SCAN single point (16 atoms, 18 k-points): 17 s on 4 vCPUs (Intel Xeon).", "r²SCAN single point (16 atoms, 84 k-points): 16 s on 16 vCPUs (Intel Xeon).", "r²SCAN single point with band energies (16 atoms, 18 k-points, bands at 52 k-points): 16 s on 16 vCPUs (Intel Xeon).", "r²SCAN single point with band energies (16 atoms, 18 k-points, bands at 5 k-points): 20 s on 4 vCPUs (Intel Xeon).", "r²SCAN+SOC single point with band energies (16 atoms, 18 k-points, with a search for the band edges over many further k-points): 35 s on 16 vCPUs (Intel Xeon).", "Together these used 25 vCPU-minutes.", "Of these, the runs added for a study of the band edges with spin–orbit coupling (methods run: r²SCAN, r²SCAN+SOC) used 20 vCPU-minutes.", "A calculation may also rest on runs that weren't added for it."]}}